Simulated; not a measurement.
{"material": "amorphous SiO₂/largely crystalline HfO₂ with an oxide layer of 50% Al and 50% Po", "family": "dipole layers between amorphous silica and largely crystalline hafnia", "design": {"dopant": "Al", "codopant": "Po", "share": 50}, "added_cations_1e14_per_cm2": {"Al": 3.63, "Po": 3.63}, "method": "Learned potentials made this structure. NEP89 quenched the two films, and PET-MAD relaxed them, and then, with every mass set to 25 u, melted the middle of the stack at 5000 K, held it at 3200 K for 4.5 ps, cooled it to 1400 K in 9 ps and then to 100 K, and relaxed it. r²SCAN at 500 eV (PAW, Γ point, dipole correction) then relaxed it for up to 12 steps, towards 0.12 eV/Å. Atoms tagged 0 stayed where the potentials put them, and those tagged 2 moved as one body. The undoped stacks' and crystalline oxides' values were calculated beforehand in the DFT code, with the same PAW files. A threshold shift is the vacuum step of a blank, which is the same stack with a layer of HfO₂, less this stack's.", "check_against_measurements": "This method missed its check: for six elements, differences between mean shifts were 0.32 V off, where 0.25 was allowed and predicting no change gives 0.44. That supports a large change's direction, and not its size. The other quantities are unchecked. Measured with Al alone, in other stacks: +40 mV for each 10¹⁴/cm² (Suarez-Segovia et al., IEEE Electron Device Letters), and +0.12 V for 0.56 nm of its oxide (Zheng et al., IEEE Transactions on Electron Devices, 2022). No measured shift was compared for Po.", "limits": "There is no silicon channel, gate metal or fixed charge, and the layer was put at the interface by hand. The potentials have no explicit long-range electrostatics. PET-MAD's energies favour large dipoles more than r²SCAN's do, so it probably exaggerates differences between layers. The slab's free faces can set its gap. The melt's height is fixed by an assumed volume for each oxide, which the added thickness mostly repeats.", "note": "This is one small glass. Its step scatters from glass to glass by 0.6 to 1.2 V, depending on the layer, so only the mean of many is a prediction. A state's shares are as the DFT code divides it among the atoms, and another division would give other shares.", "zero_of_the_shifts": "The blank only adds HfO₂ to HfO₂, which should shift nothing, yet its vacuum step lies 0.26 ± 0.05 V from that of the stack with no layer, for an unknown cause. So the zero of these shifts is unsure by about that much, and those from the blank were mostly more negative than the measured ones.", "threshold_shift_of_all_cells_V": {"mean": -0.625, "standard_error": 0.078, "cells": 123, "mean_from_the_stack_with_no_layer": -0.358}, "r2SCAN": {"vacuum_step_hafnia_less_silica_eV": -0.35, "slab_gap_eV": 3.005, "highest_filled_state_shares": {"O": 0.95, "Si": 0.0, "Hf": 0.05, "Al": 0.0, "Po": 0.0}, "lowest_empty_state_shares": {"O": 0.5, "Si": 0.02, "Hf": 0.06, "Al": 0.01, "Po": 0.41}, "threshold_shift_V": -1.546, "largest_force_left_eV_per_angstrom": 0.108, "dopants": {"Al": {"effective_coordination_number": 4.18, "oxygen_bond_angstrom": 1.789, "share_of_its_oxygens_on_Si": 0.06, "share_of_its_oxygens_on_Hf": 1.0}, "Po": {"effective_coordination_number": 4.26, "oxygen_bond_angstrom": 2.131, "share_of_its_oxygens_on_Si": 0.11, "share_of_its_oxygens_on_Hf": 0.89}}, "Si_O_Si_bridges": 44, "oxygens_on_one_Si": 8, "O_O_bonds": 0}, "structure_from_the_learned_potentials": {"cell_angstrom": [10.5, 10.5, 29.0], "elements": "O O O O Si Si O Si Si Si Si O O Si O O O O Si O O O Si O O O Si Si O Si Si Si Si O O O O Si O O O Si O Si O O O O Si O O O O O O Si Si O Si O O O O O Si O O O O Si O O Hf O O O O O O O O O O O O O O Hf O Hf O Hf O O Hf O O O O O Hf Hf O Hf O O O O O Hf O Hf Hf Hf O Hf O Hf O Hf O O O O O O Hf Hf Hf O Hf O O O Hf Hf Hf O O O O Hf Hf O Al O Po O O O Po O Po O Po O O O O O O Al O Al O Al", "tags": "1110011010111111010010010010010001010111011110111000001101001110101001011121111211222112221122121211212122222221122212121212111222121121211211121111111111111111111111", "positions_angstrom": [[1.61, 2.878, 10.282], [9.725, 6.121, 12.749], [6.364, 0.446, 17.929], [1.158, 9.436, 7.302], [10.282, 9.322, 8.109], [6.398, 5.7, 12.635], [1.283, 1.925, 16.391], [3.871, 9.848, 6.617], [2.472, 1.922, 11.267], [7.702, 5.45, 6.568], [3.996, 0.152, 9.502], [3.856, 7.08, 10.814], [1.271, 5.263, 11.25], [8.782, 7.413, 13.009], [5.14, 8.448, 12.624], [9.901, 3.612, 12.217], [6.388, 6.367, 6.369], [1.724, 1.245, 12.544], [8.786, 3.986, 8.961], [4.925, 8.612, 6.447], [10.272, 4.496, 9.269], [4.45, 1.598, 8.938], [5.206, 7.167, 7.13], [8.875, 8.241, 11.602], [5.641, 7.363, 8.695], [8.546, 9.056, 5.529], [3.666, 7.795, 12.284], [4.771, 2.083, 7.425], [7.656, 3.997, 5.834], [1.268, 4.405, 9.859], [1.164, 9.407, 5.691], [3.706, 4.853, 8.025], [9.131, 0.048, 5.932], [4.739, 5.005, 9.27], [3.899, 6.18, 7.089], [5.109, 5.097, 13.43], [9.299, 10.493, 7.561], [8.329, 3.452, 11.883], [4.564, 0.605, 12.659], [3.163, 6.867, 13.508], [9.624, 7.906, 7.648], [9.905, 9.443, 11.232], [1.169, 4.783, 13.866], [8.299, 0.649, 12.728], [5.179, 9.974, 10.429], [0.422, 7.996, 5.283], [2.74, 0.581, 10.396], [6.224, 6.094, 11.076], [5.112, 6.437, 9.961], [3.931, 3.467, 7.193], [6.352, 2.299, 7.293], [4.395, 0.877, 6.382], [0.125, 0.099, 5.225], [2.744, 9.601, 5.432], [9.149, 0.369, 11.372], [1.799, 10.151, 12.975], [9.46, 7.758, 6.012], [0.43, 9.454, 12.48], [7.792, 2.586, 6.639], [8.871, 6.288, 5.792], [7.238, 6.915, 13.308], [9.11, 0.735, 14.098], [7.466, 4.492, 12.736], [8.246, 1.367, 5.65], [5.51, 9.925, 12.051], [8.867, 2.793, 7.85], [8.037, 3.564, 10.31], [2.251, 5.004, 8.724], [7.91, 5.144, 8.174], [0.292, 4.965, 12.506], [3.472, 9.816, 8.205], [10.475, 9.336, 9.718], [9.119, 8.126, 16.288], [0.93, 1.038, 19.01], [1.371, 9.488, 23.772], [8.126, 8.233, 18.108], [1.842, 5.406, 16.212], [8.587, 2.53, 20.074], [6.037, 3.728, 17.302], [6.613, 5.99, 23.775], [7.611, 1.916, 16.066], [4.542, 5.804, 16.148], [1.685, 7.738, 21.955], [9.428, 9.493, 23.722], [9.425, 5.997, 23.73], [9.768, 3.446, 15.566], [3.063, 2.192, 20.092], [5.466, 0.74, 23.343], [4.216, 4.248, 21.762], [8.057, 5.994, 22.253], [2.205, 10.271, 14.554], [4.322, 7.655, 19.563], [4.215, 0.74, 21.757], [6.941, 4.242, 21.959], [9.672, 1.307, 15.984], [6.94, 0.742, 21.959], [0.197, 7.632, 17.75], [4.171, 6.0, 23.72], [8.261, 6.018, 20.128], [2.875, 6.208, 20.114], [5.469, 4.242, 23.347], [4.532, 0.758, 19.628], [6.939, 7.742, 21.961], [7.203, 2.374, 18.356], [1.688, 0.74, 21.955], [9.468, 0.742, 21.769], [9.427, 2.492, 23.724], [6.614, 9.492, 23.775], [1.686, 4.244, 21.949], [2.803, 9.49, 22.239], [4.172, 9.493, 23.712], [2.116, 2.548, 18.397], [9.408, 7.68, 19.597], [0.223, 0.74, 23.35], [9.467, 4.244, 21.77], [5.465, 7.741, 23.347], [2.84, 7.607, 18.028], [0.224, 4.241, 23.35], [5.406, 8.497, 17.728], [0.221, 7.739, 23.353], [5.32, 6.125, 18.914], [1.37, 5.987, 23.773], [2.977, 9.533, 19.866], [1.37, 2.494, 23.766], [5.862, 2.18, 19.757], [5.529, 9.41, 19.951], [9.499, 4.464, 19.694], [2.806, 5.992, 22.242], [8.056, 9.492, 22.251], [4.173, 2.493, 23.711], [1.814, 5.829, 18.456], [6.614, 2.492, 23.771], [0.232, 6.106, 19.739], [8.96, 1.234, 17.96], [8.058, 2.492, 22.249], [3.017, 1.227, 15.654], [2.805, 2.493, 22.237], [5.06, 0.994, 15.239], [7.26, 6.738, 16.152], [9.468, 7.739, 21.769], [0.229, 9.269, 19.77], [3.267, 5.269, 14.688], [9.661, 0.64, 19.718], [4.215, 7.74, 21.759], [0.364, 4.836, 15.485], [7.624, 2.101, 12.418], [5.049, 2.493, 13.346], [3.684, 2.901, 11.817], [7.148, 9.404, 15.792], [8.208, 9.631, 20.072], [7.905, 4.568, 16.013], [9.258, 8.176, 14.306], [1.586, 9.34, 18.216], [2.788, 9.13, 12.184], [5.64, 7.865, 15.836], [0.684, 3.953, 18.637], [3.244, 4.28, 18.104], [9.569, 5.944, 15.98], [8.424, 4.161, 17.955], [10.088, 9.886, 16.418], [3.513, 1.084, 17.648], [4.852, 4.933, 17.761], [3.469, 3.068, 14.66], [6.828, 9.34, 18.729], [7.001, 10.163, 12.627], [6.512, 0.539, 16.127]]}, "structure_after_r2SCAN": {"cell_angstrom": [10.5, 10.5, 29.0], "elements": "O O O O Si Si O Si Si Si Si O O Si O O O O Si O O O Si O O O Si Si O Si Si Si Si O O O O Si O O O Si O Si O O O O Si O O O O O O Si Si O Si O O O O O Si O O O O Si O O Hf O O O O O O O O O O O O O O Hf O Hf O Hf O O Hf O O O O O Hf Hf O Hf O O O O O Hf O Hf Hf Hf O Hf O Hf O Hf O O O O O O Hf Hf Hf O Hf O O O Hf Hf Hf O O O O Hf Hf O Al O Po O O O Po O Po O Po O O O O O O Al O Al O Al", "tags": "1110011010111111010010010010010001010111011110111000001101001110101001011121111211222112221122121211212122222221122212121212111222121121211211121111111111111111111111", "positions_angstrom": [[1.567, 2.886, 10.274], [9.639, 6.151, 12.68], [6.094, 0.616, 17.693], [1.158, 9.436, 7.302], [10.282, 9.322, 8.109], [6.323, 5.738, 12.602], [1.012, 2.111, 16.13], [3.871, 9.848, 6.617], [2.46, 1.951, 11.25], [7.702, 5.45, 6.568], [3.972, 0.16, 9.493], [3.827, 7.095, 10.762], [1.21, 5.28, 11.218], [8.711, 7.462, 12.914], [5.038, 8.48, 12.625], [9.79, 3.629, 12.156], [6.388, 6.367, 6.369], [1.738, 1.272, 12.551], [8.786, 3.986, 8.961], [4.925, 8.612, 6.447], [10.263, 4.498, 9.246], [4.45, 1.598, 8.938], [5.206, 7.167, 7.13], [8.83, 8.251, 11.489], [5.641, 7.363, 8.695], [8.546, 9.056, 5.529], [3.579, 7.83, 12.208], [4.771, 2.083, 7.425], [7.656, 3.997, 5.834], [1.252, 4.41, 9.84], [1.164, 9.407, 5.691], [3.706, 4.853, 8.025], [9.131, 0.048, 5.932], [4.738, 5.001, 9.266], [3.899, 6.18, 7.089], [5.019, 5.213, 13.399], [9.299, 10.493, 7.561], [8.215, 3.462, 11.848], [4.596, 0.678, 12.58], [2.981, 6.918, 13.39], [9.624, 7.906, 7.648], [9.855, 9.467, 11.171], [1.024, 4.775, 13.798], [8.212, 0.663, 12.61], [5.136, 9.939, 10.394], [0.422, 7.996, 5.283], [2.716, 0.617, 10.37], [6.212, 6.115, 11.039], [5.094, 6.444, 9.94], [3.931, 3.467, 7.193], [6.352, 2.299, 7.293], [4.395, 0.877, 6.382], [0.125, 0.099, 5.225], [2.744, 9.601, 5.432], [9.079, 0.385, 11.264], [1.736, 10.159, 12.932], [9.46, 7.758, 6.012], [0.358, 9.506, 12.428], [7.792, 2.586, 6.639], [8.871, 6.288, 5.792], [7.19, 6.943, 13.243], [9.037, 0.82, 13.956], [7.342, 4.477, 12.73], [8.246, 1.367, 5.65], [5.461, 9.938, 12.01], [8.867, 2.793, 7.85], [7.963, 3.61, 10.274], [2.251, 5.004, 8.724], [7.91, 5.144, 8.174], [0.185, 4.975, 12.433], [3.472, 9.816, 8.205], [10.503, 9.345, 9.702], [8.885, 8.274, 16.142], [0.56, 1.237, 18.722], [0.988, 9.701, 23.562], [7.816, 8.442, 17.911], [1.58, 5.591, 16.059], [8.212, 2.727, 19.856], [5.719, 3.914, 17.078], [6.231, 6.203, 23.564], [7.326, 2.066, 15.742], [4.286, 6.006, 16.022], [1.303, 7.95, 21.745], [9.046, 9.706, 23.512], [9.043, 6.21, 23.519], [9.479, 3.602, 15.395], [2.673, 2.39, 19.88], [5.084, 0.953, 23.133], [3.833, 4.46, 21.552], [7.675, 6.206, 22.042], [2.107, 10.234, 14.518], [3.977, 7.854, 19.358], [3.833, 0.953, 21.547], [6.559, 4.455, 21.749], [9.415, 1.484, 15.833], [6.558, 0.954, 21.748], [-0.103, 7.786, 17.583], [3.789, 6.213, 23.51], [7.911, 6.213, 19.897], [2.527, 6.425, 19.903], [5.087, 4.454, 23.136], [4.151, 0.935, 19.474], [6.557, 7.955, 21.751], [6.84, 2.567, 18.152], [1.306, 0.953, 21.744], [9.085, 0.954, 21.558], [9.045, 2.704, 23.513], [6.232, 9.705, 23.564], [1.304, 4.457, 21.739], [2.421, 9.702, 22.028], [3.79, 9.706, 23.502], [1.78, 2.772, 18.193], [9.07, 7.863, 19.419], [-0.159, 0.952, 23.139], [9.084, 4.457, 21.559], [5.083, 7.954, 23.137], [2.512, 7.831, 17.822], [-0.159, 4.453, 23.14], [5.105, 8.681, 17.497], [-0.162, 7.952, 23.143], [5.013, 6.333, 18.759], [0.987, 6.199, 23.563], [2.61, 9.752, 19.679], [0.988, 2.706, 23.556], [5.481, 2.361, 19.516], [5.181, 9.615, 19.73], [9.155, 4.664, 19.501], [2.424, 6.204, 22.031], [7.673, 9.705, 22.041], [3.79, 2.705, 23.501], [1.471, 6.066, 18.261], [6.232, 2.704, 23.56], [-0.111, 6.293, 19.566], [8.601, 1.432, 17.744], [7.675, 2.704, 22.039], [2.748, 1.365, 15.496], [2.422, 2.706, 22.026], [4.799, 1.129, 15.097], [7.01, 6.88, 16.013], [9.086, 7.951, 21.558], [-0.13, 9.482, 19.553], [3.055, 5.349, 14.6], [9.303, 0.835, 19.514], [3.833, 7.953, 21.549], [0.117, 4.953, 15.365], [7.489, 2.092, 12.297], [4.956, 2.555, 13.353], [3.652, 2.939, 11.791], [6.895, 9.532, 15.544], [7.844, 9.848, 19.861], [7.652, 4.738, 15.836], [9.164, 8.301, 14.169], [1.238, 9.571, 18.028], [2.722, 9.178, 12.092], [5.4, 7.986, 15.66], [0.342, 4.16, 18.408], [2.941, 4.473, 17.918], [9.32, 6.08, 15.807], [8.104, 4.336, 17.757], [9.849, 10.053, 16.321], [3.172, 1.237, 17.464], [4.558, 5.119, 17.627], [3.33, 3.202, 14.56], [6.497, 9.532, 18.528], [6.972, 10.116, 12.543], [6.287, 0.653, 15.924]]}, "run_times": ["melt and quench of 2 cells with the learned potential PET-MAD, 64 runs (166 atoms): 2,505 to 5,119 s each on 4 vCPUs (AMD EPYC, Intel Xeon).", "r²SCAN relaxation, 127 runs (166 atoms): 404 to 3,787 s each on 16 vCPUs (AMD EPYC, Intel Xeon).", "HSE06 single point, 4 runs (166 atoms): 652 to 1,815 s each on 16 vCPUs (AMD EPYC, Intel Xeon)."]}